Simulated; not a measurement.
{"formula": "Ba2AgPuS5", "space_group": "Cmc2_1", "property": "electric field gradients and quadrupole couplings", "method": {"name": "r²SCAN+rVV10", "program": "dft", "known_error": "In our tests on 74 crystals, none a known magnet or with a U, 83 quadrupole couplings lay typically 10% from the measured ones, but small ones can be far off, and in four salts with nearly degenerate d orbitals Fe's Mössbauer splittings were mostly 1.6 to 3 times too large."}, "notes": ["The gradients are for atoms at rest. Vzz is the tensor's principal value of largest size. A coupling is the size of eQVzz/h, for the isotope's tabulated quadrupole moment Q (Stone, IAEA, INDC(NDS)-0833, 2021). A site's number counts its element's sites in the structure's order.", "Spin–orbit coupling is left out, which can move the gradients at and beside Pu. In our tests it moved some heavy elements' by next to nothing, and Bi's in Bi₂Se₃ by over half.", "The gradients are those of the magnetic state, whose order, uneven filling of the orbitals or slight distortion can give a site a gradient or an asymmetry that the structure's symmetry forbids. Where it makes a site's atoms differ, the largest is given. An NQR line leaves out the hyperfine field of that order, which would split it.", "The remaining notes are on the crystal's structure and ground state.", "A partly filled 5f shell has several states in r²SCAN, and a calculation can end in one that is up to 0.1 eV per atom above the lowest, with another gap and another ranking of the magnetic orders.", "r²SCAN puts the filled 5f levels of plutonium too high and the empty ones too low, which can close a gap, and then makes its magnetic order unreliable.", "r²SCAN+rVV10 can give a metal moments that are too large, or that the real one lacks, and can choose the wrong order."], "caution": "The crystal's structure or ground state is in some doubt; see the notes after the results.", "structure": {"cell": {"a": 4.151, "b": 17.743, "c": 12.639}, "sites": [["Ag", "4a", 0, 0.049, 0], ["Ba", "4a", 0, 0.3753, 0.1219], ["Ba", "4a", 0, 0.3842, 0.754], ["Pu", "4a", 0, 0.3023, 0.4276], ["S", "4a", 0, 0.0027, 0.6775], ["S", "4a", 0, 0.1549, 0.4364], ["S", "4a", 0, 0.1936, 0.0691], ["S", "4a", 0, 0.2048, 0.7893], ["S", "4a", 0, 0.4534, 0.3962]], "relaxed_in": "r²SCAN+rVV10", "starting_structure": "a calculated one from the Alexandria database"}, "values": {"sites": {"Ag": {"Vzz_1e21_V_per_m2": 4.49, "asymmetry": 0.3}, "Ba1": {"Vzz_1e21_V_per_m2": 6.73, "asymmetry": 0.23, "isotope": "137Ba", "quadrupole_coupling_size_MHz": 38.4, "highest_NQR_line_MHz": 19.4}, "Ba2": {"Vzz_1e21_V_per_m2": -7.39, "asymmetry": 0.73, "isotope": "137Ba", "quadrupole_coupling_size_MHz": 42.2, "highest_NQR_line_MHz": 22.9}, "Pu": {"Vzz_1e21_V_per_m2": null}, "S1": {"Vzz_1e21_V_per_m2": 10.4, "asymmetry": 0.36, "Vzz_axis": "towards a neighbouring Ag", "isotope": "33S", "quadrupole_coupling_size_MHz": 17.4, "highest_NQR_line_MHz": 8.9}, "S2": {"Vzz_1e21_V_per_m2": 0.95, "asymmetry": 0.68, "Vzz_axis": "towards a neighbouring Pu", "isotope": "33S", "quadrupole_coupling_size_MHz": 1.6, "highest_NQR_line_MHz": 0.858}, "S3": {"Vzz_1e21_V_per_m2": 2.13, "asymmetry": 0.14, "Vzz_axis": "towards a neighbouring Ag", "isotope": "33S", "quadrupole_coupling_size_MHz": 3.57, "highest_NQR_line_MHz": 1.79}, "S4": {"Vzz_1e21_V_per_m2": -2.07, "asymmetry": 0.17, "Vzz_axis": "along b", "isotope": "33S", "quadrupole_coupling_size_MHz": 3.48, "highest_NQR_line_MHz": 1.75}, "S5": {"Vzz_1e21_V_per_m2": -6.85, "asymmetry": 0.34, "Vzz_axis": "towards a neighbouring Pu", "isotope": "33S", "quadrupole_coupling_size_MHz": 11.5, "highest_NQR_line_MHz": 5.86}}}, "ground_state": {"method": "r²SCAN+rVV10", "program": "dft", "energy_above_hull_meV_per_atom": 62, "magnetic_order": "ferromagnetic", "kind_of_order_is_decided_in_this_method": false}, "notes_on_the_results": {"notes": ["In 10²¹ V/m², Vzz comes out as +22.6 (asymmetry 0.51) at Pu. That isn't given as a value, since the f shell may be partly filled, and this calculation can't be relied on for which of its orbitals are filled.", "By Löwdin's projections, S1's p orbital along the axis of Vzz holds 1.46 electrons, and the two across it 1.62 each on average; S3's p orbital along the axis of Vzz holds 1.54 electrons, and the two across it 1.54 each on average; S5's p orbital along the axis of Vzz holds 1.59 electrons, and the two across it 1.50 each on average. These counts move charge from anions to cations, so they compare only between sites with like neighbours, and to about 0.03 electron. In our tests an imbalance of under 0.2 electron followed the gradient poorly.", "At Ag, Ba1 and Ba2, a coarser mesh of k-points may change the gradient by up to a quarter, or by 0.04 × 10²¹ V/m² where it is small.", "The remaining notes are on the crystal's structure and ground state.", "The ground state's moments on plutonium are the spins alone, without the orbital moments that spin–orbit coupling brings. The real moments on plutonium, and their order, may be quite different, or they may vanish.", "The magnetic order is undecided, since the states that were compared may fill their orbitals differently."]}, "run_times": {"this_property": ["r²SCAN+rVV10 single point with electric field gradients (18 atoms, 432 k-points, spin-polarised): 12 min on 32 vCPUs (Intel Xeon).", "r²SCAN+rVV10 single point with electric field gradients (18 atoms, 180 k-points, spin-polarised): 16 min on 16 vCPUs (Intel Xeon).", "r²SCAN+rVV10 single point (18 atoms, 180 k-points, spin-polarised): 13 min on 16 vCPUs (Intel Xeon).", "Together these used 14 vCPU-hours."]}}